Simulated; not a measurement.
{"formula": "Cs3B6H12Se4Br", "space_group": "P6_3mc", "property": "lattice thermal conductivity", "of": {"temperature_K": 600}, "method": {"name": "the phonons' Boltzmann equation with three-phonon, four-phonon and isotope scattering, and wave-like tunnelling between branches, on forces from r²SCAN", "program": "The DFT code, phono3py 4.13 and FourPhonon 1.3, with our own scripts for the force constants", "known_error": "In our tests near 300 K, some in PBEsol, crystals that were too anharmonic for this method or had imaginary modes came out at 0.3 to 4 times the measured value."}, "notes": ["The crystal is taken as perfectly ordered, and any mixing of its elements on one kind of site, as in a solid solution, would usually lower the conductivity, and greatly if their masses differ widely.", "An element's sites are numbered in the order in which the structure lists them.", "Wavevectors q are in the reciprocal axes of the conventional cell.", "The remaining notes are on the crystal's structure and ground state.", "The gap in r²SCAN is typically 20 to 30% too narrow, by our tests."], "caution": "Some of these results are doubtful; see the notes after them.", "structure": {"cell": {"a": 10.721, "c": 8.887}, "sites": [["Cs", "6c", 0.1558, 0.8442, 0], ["B", "6c", 0.2308, 0.7692, 0.3657], ["B", "6c", 0.4363, 0.5637, 0.6689], ["H", "6c", 0.4338, 0.5662, 0.8046], ["H", "6c", 0.4963, 0.5037, 0.6174], ["H", "12d", 0.1076, 0.4044, 0.3236], ["Se", "2b", "1/3", "2/3", 0.2765], ["Se", "6c", 0.2258, 0.7742, 0.5969], ["Br", "2a", 0, 0, 0.254]], "relaxed_in": "r²SCAN", "starting_structure": "a calculated one from the Materials Project"}, "values": {"conductivity_W_per_m_K": null}, "ground_state": {"method": "r²SCAN", "program": "dft", "energy_above_hull_meV_per_atom": 0, "magnetic_order": "none"}, "notes_on_the_results": {"notes": ["The conductivity isn't settled, since the calculation gives its phonons a mean width of 22.5% of their frequencies, counting none as over 100%, which is too wide for the method, whose limit is 8%. That width may be the method's error, since the crystal has stiff bonds, with phonons up to 2548 cm⁻¹, and where such bonds swing, as in a molecular ion, this method can overstate four-phonon scattering. Without four-phonon scattering, whose calculated rates are unsure once they are so high, the mean width would be 3.2%. The fitted force constants give no imaginary phonon.", "The solution itself came to 0.93 W/(m K), as a mean over directions. That and the figures below may be far off, and count as no values. In our tests, crystals that were too anharmonic mostly came out at 0.4 to 0.9 times their measured conductivities, but CuI at 4 times. The force constants were fitted to the forces in 28 randomly displaced supercells, with Born charges found by perturbation theory with r²SCAN.", "By direction, the solution came to 0.91 W/(m K) in the plane of a and b, and 0.98 along c.", "The heat capacity is 1.79 MJ/(m³ K). In displacements as large as classical thermal motion's, the cubic forces are 24% of the harmonic ones. The strongest bonds set that figure, which says little of a loosely held atom. Over all the modes, most of which carry little heat, the phonons' widths are on average 22.5% of their frequencies, and would be 3.2% without four-phonon scattering. Four-phonon collisions make 24% of the scattering of those that carry the heat.", "Half of the heat is carried by phonons below 27 cm⁻¹, and nine tenths below 50, in a spectrum that reaches 2548 and whose widest gap runs from 1133 to 2458. Half is carried by free paths of over 4.3 nm, in modes that hold 0.66% of the heat capacity. Half is carried by phonons that are faster than 1.3 km/s, and half by those that live longer than 3.2 ps. These medians follow whichever modes still carry the heat, so more scattering can raise them.", "By frequency, 32% of the heat is carried below 20 cm⁻¹, and from there, in steps of 10 cm⁻¹, the shares are 34, 14, 10 and 6%, with 4% above 60. By branch, counted from the lowest at each wavevector, the first 6 carry 19, 23, 26, 2, 3 and 2%, and the other 150 together 24%.", "These are the 8 modes with the largest shares of the heat on this mesh of 125 wavevectors, each with its number of equivalent wavevectors, its frequency, speed and lifetime, and their joint share: branch 3 at q = (1/5, 0, 1/5), ×12, 27 cm⁻¹, 2.4 km/s, 3.2 ps, 10.5%; branch 3 at q = (1/5, 0, 0), ×6, 18 cm⁻¹, 2.4 km/s, 5.0 ps, 9.0%; branch 2 at q = (1/5, 0, 1/5), ×12, 16 cm⁻¹, 1.5 km/s, 3.6 ps, 4.7%; branch 1 at q = (1/5, 0, 1/5), ×12, 16 cm⁻¹, 1.4 km/s, 4.0 ps, 4.6%; branch 1 at q = (1/5, 0, 0), ×6, 11 cm⁻¹, 1.4 km/s, 7.0 ps, 4.5%; branch 3 at q = (0, 0, 1/5), ×2, 21 cm⁻¹, 2.7 km/s, 4.1 ps, 3.8%; branch 2 at q = (1/5, 0, 0), ×6, 12 cm⁻¹, 1.6 km/s, 4.1 ps, 3.3%; branch 2 at q = (2/5, 0, 1/5), ×12, 24 cm⁻¹, 1.3 km/s, 3.4 ps, 2.4%. The modes nearest Γ also stand for the longer waves that the mesh misses, so their shares, and those of the lowest frequencies, depend on the mesh. The four-phonon rates are sampled at random, so the lifetime and share of a mode that is scattered mostly that way can be far off.", "It would be 8% higher without four-phonon scattering, the same with one isotope of each element, and the same by relaxation times, which treat every collision as resisting the flow. Tunnelling between modes gives 87% of it, or 0.81 W/(m K), which is left out of the shares of the heat above. Our own correction for the longest sound waves, which phono3py's mesh samples poorly, gives 2% of the conductivity. In grains of 100 nm, whose walls scatter every phonon, it is 0.93 W/(m K), or 100% as much. That includes 0.81 W/(m K) of tunnelling, which was calculated again with the walls' scattering added to the modes' widths. Of the heat in those grains, tunnelling aside, half is carried below 27 cm⁻¹ and nine tenths below 52, and the lowest three branches carry 68%. With tunnelling, the conductivity within such a grain is 0.91 W/(m K) along a, 0.91 along b and 0.97 along c. Tunnelling isn't calculated again for the mean values without four-phonon scattering and with one isotope of each element, but is held at 0.81 W/(m K).", "By the fitted force constants, the lowest optical mode at Γ is 33 cm⁻¹, moving the atoms mostly perpendicular to c, with 59% of its kinetic energy on Se (59% on Se2), 26% on Cs and 11% on B; and the lowest mode of the waves that double the cell, at M, is 23 cm⁻¹, moving the atoms mostly perpendicular to c, with 60% of its kinetic energy on Cs, 20% on Se (14% on Se2) and 15% on Br. Under 40 cm⁻¹ the fit can be off by tens of cm⁻¹, and can hide a weak instability. A mode can be low because its atoms are heavy, so these shares needn't show which atom is held most loosely.", "At 600 K its phonons are strongly damped. Heat then also shifts their frequencies, which is left out, and can change the value by a third or more. The widths and the four-phonon share may be too high, and the conductivity too low, since the crystal has stiff bonds, with phonons up to 2548 cm⁻¹, and where such bonds swing, as in a molecular ion, this method can overstate four-phonon scattering. Hydrogen's zero-point motion is large, and its effect on the force constants is left out. In our test, r²SCAN gave LiH 1.5 times its measured conductivity, and NaH 3 times a pressed pellet's.", "A separate calculation of its harmonic spectrum, by frozen waves, found no imaginary mode at its own wavevectors."]}, "run_times": {"this_property": ["Drawing of randomly displaced supercells: 3 s on 4 vCPUs (AMD EPYC).", "r²SCAN single point, 32 runs: from 15 s (208 atoms, 1 k-point) to 41 s (260 atoms, 2 k-points) on 16 vCPUs (AMD EPYC), summing to 13 min.", "r²SCAN DFPT permittivity and Born charges with their ground state (52 atoms, 3×3×3 k-mesh, further k-points of its own for the field's response): 55 s on 16 vCPUs (AMD EPYC).", "phono3py and FourPhonon, phonon Boltzmann transport with three-phonon scattering and randomly sampled four-phonon processes, after a fit of force constants to given forces (52 atoms, 125 three-phonon q-points): 8.7 min on 16 vCPUs (Intel Xeon).", "Together these used 6.1 vCPU-hours."]}}